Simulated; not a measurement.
{"formula": "LaGdS2", "space_group": "R-3m", "property": "relaxed structure and formation energy", "method": {"name": "r²SCAN", "program": "dft", "known_error": "On compounds other than oxides and halides in our tests, it missed measured formation enthalpies by 0.06 eV per atom and volumes by 1.6% on average. Its competing phases and elements may have used any of our builds. Put on one zero, their energies agreed within 0.13 meV per atom in nine of ten, but about one magnetic run in fifty ended in another state."}, "notes": ["A learned potential took the relaxation's first steps, and DFT finished it. No distortion of lower symmetry was looked for, except any that an order of spins or orbitals brings, so the crystal may be unstable against one.", "The hull is built from a list of measured and predicted phases of these elements, in the same method. Most of those were relaxed by a learned potential and then loosely by DFT, which in a few left the potential's cell as it was.", "The states at the Fermi level are averaged over about 0.1 eV.", "Our list of phases has no other structure of this formula, so none was compared.", "r²SCAN can choose the wrong magnetic order in a metal."], "structure": {"cell": {"a": 4.043, "c": 20.035}, "sites": [["La", "3a", 0, 0, 0], ["Gd", "3b", 0, 0, 0.5], ["S", "6c", 0, 0, 0.2442]], "relaxed_in": "r²SCAN", "before_relaxation": {"source": "a guess, made by putting other elements into another crystal's structure, and relaxing or resizing it with learned potentials", "space_group": "R-3m", "cell": {"a": 4.052, "c": 19.947}, "sites": [["La", "3a", 0, 0, 0], ["Gd", "3b", 0, 0, 0.5], ["S", "6c", 0, 0, 0.2442]]}}, "values": {"formation_energy_eV_per_atom": -2.347, "energy_above_hull_meV_per_atom": 6, "cohesive_energy_eV_per_atom": 5.81, "band_gap_eV": 0.0, "states_at_fermi_level_per_eV_per_atom": 0.53, "unenhanced_sommerfeld_coefficient_mJ_per_K2_per_mol_of_atoms": 1.25, "density_g_per_cm3": 6.33, "volume_Å3_per_atom": 23.64, "magnetic_order": "antiferromagnetic", "kind_of_order_is_decided_in_this_method": true, "net_moment_μB_per_formula_unit": 0.0, "dimensions_of_bonding": 3, "is_polar": false, "nearest_neighbours_Å": {"Gd–S": 2.8, "La–S": 2.94}, "neighbours": {"La": "6 S at 2.94 Å [LaS₆ octahedron, angles 87 to 93°]", "Gd": "6 S at 2.80 Å [GdS₆ octahedron]", "S": "3 Gd at 2.80 Å and 3 La at 2.94 Å"}, "lowest_mixture_of_other_formulas": [{"formula": "GdS", "space_group": "Fm-3m", "share_of_atoms": 0.5, "formation_energy_eV_per_atom": -2.271, "structure_is_from": "the Materials Project"}, {"formula": "LaS", "space_group": "Fm-3m", "share_of_atoms": 0.5, "formation_energy_eV_per_atom": -2.435, "structure_is_from": "the Materials Project"}], "energy_above_that_mixture_meV_per_atom": 6}, "notes_on_the_results": {"notes": ["Through its 6 S, La shares edges with 6 La and 6 Gd, and corners with 6 Gd. Through its 6 S, Gd shares edges with 6 La and 6 Gd, and corners with 6 La.", "The formation energy is relative to double hcp La, ferromagnetic hcp Gd and orthorhombic S₈.", "The relaxed crystal is itself among the listed phases, one built by analogy with a form of LaSmS₂."]}, "run_times": {"relaxation_and_ground_state": ["The learned potential PET-OMat, first guess at the structure, which DFT may not use (4 atoms): 8 s on 4 vCPUs (AMD EPYC).", "r²SCAN single point, 4 runs (spin-polarised): from 9 s (4 atoms, 500 k-points, light settings) to 12 s (8 atoms, 256 k-points, light settings) on 4 vCPUs (Intel Xeon), summing to 41 s.", "r²SCAN single point, 5 runs (spin-polarised): from 6 s (8 atoms, 256 k-points, light settings) to 29 s (8 atoms, 1,458 k-points) on 16 vCPUs (Intel Xeon), summing to 86 s.", "r²SCAN relaxation, 3 runs (4 atoms, spin-polarised, 5 steps): from 9 s (500 k-points) to 31 s (2,916 k-points) on 16 vCPUs (Intel Xeon), summing to 57 s.", "r²SCAN single point with band energies (8 atoms, 1,458 k-points, bands at 298 k-points, spin-polarised): 51 s on 16 vCPUs (Intel Xeon).", "Together these used 55 vCPU-minutes."]}}